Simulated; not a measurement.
{"film": "amorphous TeO₂", "guest": "Sb", "method": "Plane-wave PAW DFT in our DFT code, at Γ, in fixed periodic cells with one added atom of the guest. Many starts were proposed by a learned potential, and r²SCAN found every structure here, with a cutoff of 330 eV, coarse grids and a held total spin. Energies are single points at those structures, with a free spin and the program's search for lower electronic states, in r²SCAN, r²SCAN+rVV10 and PBEsol at 570 eV, and in HSE06 and DD-PBE0 at 510 eV. (The cutoffs are smooth, and the program's warnings quote their upper ends, 10% higher.) Another method may prefer another site, spin or path than r²SCAN's. DD-PBE0 is PBE0 with 1/ε∞ of exact exchange, here 0.22. A full shell with a wide gap was tested for a magnetic state only in r²SCAN. There is no spin–orbit coupling, and no thermal or zero-point term. A cell's highest filled and lowest empty Kohn–Sham levels are given where they lie at the guest, shifted for its images, which can put them outside the gap.", "cells": "The film is modelled by 6 periodic cells, with no surface, which were chosen from 8 for a low energy and a wide gap. First the learned potential PET-MAD-S 1.6 quenched them from the melt at a median rate of about 50 K/ps, with springs to keep hot anions from pairing. r²SCAN, in an earlier build of our DFT code, then aged each by keeping whichever of over 100 local disturbances lowered it, and r²SCAN+rVV10 relaxed it to zero stress. This record uses 2 of them.", "check_against_measurements": "We found no measured energy of solution or charge level to check these against. Ten ions' bonds in silica, two silicate glasses and As₂Se₃ were a mean of 3.7% from those in X-ray absorption, and mostly too long, which missed our mark of 3%. The measured ions have compensating charges nearby, which these lack, and six are in a glass of another composition.", "known_errors": "Cells scatter by a median 0.14 eV, and in 10 trials another seed's first search moved the stablest energy by a mean of 0.15 eV (each about 6% of a typical one), and at worst by 0.65 eV. In cells four times as large, 9 energies at charge +1 moved by a mean of 0.02 eV (about 1%), 16 at +2 by 0.10 eV (2%), and 10 at higher charges by 0.25 eV (5%), and at worst by 0.53 eV. About a tenth of charged sites have a potential that is centred away from the guest, and can be further off. VASP's r²SCAN, at the same structures, differed from 21 energies of solution by a mean of 0.04 eV (1.5%). A search twice as hard found a site over 0.1 eV lower for 16 of 81 charges, and ended that much higher for 3. Real films have rarer and deeper sites, and other defects, than a few small cells do, and their density may differ.", "film_alone": {"atoms_in_a_cell": {"O": 68, "Te": 34}, "density_g_per_cm3": 5.61, "r²SCAN_permittivity_at_Γ_as_a_median_of_three_cells": {"static": 24.56, "optical": 4.49}, "gap_at_Γ_eV": {"r²SCAN": 3.12, "r²SCAN+rVV10": 3.09, "PBEsol": 2.74, "HSE06": 3.91, "DD-PBE0": 4.42}}, "definitions": "An energy of solution is that of moving one atom from its own crystal (rhombohedral Sb, relaxed in each semilocal method on a dense mesh), or from the vacuum, to the lowest site found in a cell. Any electrons go to or from the middle of that method's gap. A real contact sets another Fermi level, and each eV higher adds the charge × 1 eV, so a negative energy needn't mean that the metal dissolves. A charge is the whole cell's, and needn't be the guest's oxidation state. Its images are corrected by Kumagai and Oba's scheme. Charges from −1 to +5 were tried. A learned potential relaxed over 100 starts in a cell, in its voids and its bonds, and at each charge r²SCAN relaxed the lowest few and some others. In cell 1 r²SCAN also started from low sites found there for Ru, Al and Au. In cell 2 r²SCAN also started from low sites found there for Sc, Au and Cr. The guest replaces no atom, so a slow reaction with the film could end lower. A charge has values only if r²SCAN leaves no loose electron, hole or spin in the film in at least half of the cells, though the film's own bonds may take up or give a pair of electrons. A level under 0 or over the gap lies in a band. Two of the film's atoms count as bonded up to 0.33 Å over their covalent radii's sum, unless both are Si, Ge, B or P and they share two or more N, O or C neighbours. A bond is listed as broken or made only if their distance also changes by over 0.5 Å, and a metal's contacts with metals, Si or Ge aren't listed.", "stablest_charge_at_mid-gap": {"r²SCAN": "+3", "r²SCAN+rVV10": "+3", "PBEsol": "+3", "HSE06": "+3", "DD-PBE0": "+3"}, "references'_moments_μB": {"the_free_atom": 3.0}, "mean_charge_levels_over_the_valence_edge_eV": {"r²SCAN": {"+5/+3": 1.0, "+3/−1": 1.76}, "r²SCAN+rVV10": {"+5/+3": 0.99, "+3/−1": 1.75}, "PBEsol": {"+5/+3": 0.7, "+3/−1": 1.63}, "HSE06": {"+5/+3": 1.5, "+3/−1": 2.3}, "DD-PBE0": {"+5/+3": 1.73, "+3/+1": 2.54, "+1/−1": 2.54}}, "methods_agree_on": {"the_stablest_charge": true, "the_sign_from_its_crystal": true, "the_sign_from_the_free_atom": true}, "by_charge": {"−1": {"mean_from_its_crystal_eV": {"r²SCAN": 0.59, "r²SCAN+rVV10": 0.31}, "mean_from_the_free_atom_eV": {"r²SCAN": -1.95, "r²SCAN+rVV10": -2.48, "PBEsol": -2.72, "HSE06": -1.52, "DD-PBE0": -1.56}, "r²SCAN_lowest_sites": {"cell 1": {"from_its_crystal_eV": 0.78, "film's_bonds_changed": {"broken": {"Te–O": 30}, "made": {"Te–O": 29}}, "guest's_Bader_charge_e": 1.98, "cell's_moment_μB": 0, "highest_filled_level": {"over_the_film's_valence_edge_eV": 1.41, "share_on_the_guest": 0.09}, "atoms_within_3.6_Å_of_the_guest_xyz": "O 0.94 0.06 1.77; O -1.20 1.73 0.48; O 1.54 1.52 -0.27; O -1.73 -0.59 1.42; O 1.80 -1.46 -0.37; O -1.54 -0.06 -2.53; Te -1.74 -1.89 -1.84; Te -2.67 1.02 1.57; Te 3.34 0.84 -0.09; Te 0.19 -0.26 3.51"}, "cell 2": {"charge_correction_in_that_eV": 0.01, "film's_bonds_changed": {"broken": {"Te–O": 3}, "made": {"Te–O": 2}}, "neighbours_Å": "O 1.98, O 2.12, O 2.33, Te 2.76", "guest's_Bader_charge_e": 1.61, "cell's_moment_μB": 0}}}, "0": {"mean_from_its_crystal_eV": {"r²SCAN": 0.69, "r²SCAN+rVV10": 0.42, "PBEsol": 0.52}, "mean_from_the_free_atom_eV": {"r²SCAN": -1.85, "r²SCAN+rVV10": -2.37, "PBEsol": -2.58, "HSE06": -1.51, "DD-PBE0": -1.53}, "r²SCAN_lowest_sites": {"cell 1": {"from_its_crystal_eV": 0.77, "film's_bonds_changed": {"broken": {"Te–O": 29}, "made": {"Te–O": 27}}, "guest's_Bader_charge_e": 2.13, "cell's_moment_μB": 1.0, "guest's_Hirshfeld_moment_μB": 0.14, "highest_filled_level": {"over_the_film's_valence_edge_eV": 1.06, "share_on_the_guest": 0.11}, "lowest_empty_level": {"over_the_film's_valence_edge_eV": 1.87, "share_on_the_guest": 0.13}}, "cell 2": {"film's_bonds_changed": {"broken": {"Te–O": 3}, "made": {"Te–O": 2}}, "neighbours_Å": "O 1.96, O 2.06, O 2.10, O 2.48", "guest's_Bader_charge_e": 1.99, "cell's_moment_μB": 1.0, "atoms_within_3.6_Å_of_the_guest_xyz": "O -1.78 0.80 -0.04; O -0.72 -1.67 -0.95; O -0.43 -1.28 1.60; O 0.66 0.28 -2.38; O 0.89 0.78 2.41; O 2.03 2.39 -0.48; O 2.37 -1.45 1.86; Te 0.72 -1.03 3.13; Te -1.33 -3.11 0.17; Te 2.14 -1.38 -2.41"}}}, "+5": {"mean_from_its_crystal_eV": {"r²SCAN": 0.91, "r²SCAN+rVV10": 0.64, "PBEsol": 0.69}, "mean_from_the_free_atom_eV": {"r²SCAN": -1.63, "r²SCAN+rVV10": -2.16, "PBEsol": -2.41, "HSE06": -2.01, "DD-PBE0": -1.94}, "r²SCAN_lowest_sites": {"cell 1": {"from_its_crystal_eV": 0.55, "charge_correction_in_that_eV": 1.07, "film's_bonds_changed": {"broken": {"Te–O": 27}, "made": {"Te–O": 26}}, "guest's_Bader_charge_e": 3.07, "cell's_moment_μB": 0, "atoms_within_3.6_Å_of_the_guest_xyz": "O 1.29 -1.39 -0.50; O 0.94 0.00 1.72; O -1.12 1.60 0.32; O 1.39 1.30 -0.58; O -0.93 -0.40 -1.73; O -1.66 -0.74 1.02; O -0.71 -3.00 -0.34; Te -2.65 0.88 1.40; Te -1.78 -2.14 -1.69; Te 3.20 0.69 -0.20; Te 0.12 -0.48 3.41; O -1.08 1.06 3.23"}, "cell 2": {"charge_correction_in_that_eV": 1.3, "film's_bonds_changed": {"broken": {"Te–O": 9}, "made": {"Te–O": 6}}, "guest's_Bader_charge_e": 3.1, "cell's_moment_μB": 0}}}}, "charges_with_no_value": {"+2": "In r²SCAN much of the spin lies in the film, away from the guest, in most or all of the cells.", "+4": "In r²SCAN a hole lies in the film, or in a new bond between its anions, in most or all of the cells."}, "notes_on_the_results": {"doubts": ["At charge 0 in cell 2, in r²SCAN, r²SCAN+rVV10, PBEsol, HSE06 and DD-PBE0, much of the spin lies in the film, away from the guest."]}, "run_times": ["the guest's starting places, by geometry alone, 2 runs: 5 to 6 s each on 4 vCPUs (AMD EPYC 9755).", "relaxations with a learned potential, and not DFT, 28 runs (103 atoms): 5 to 23 s each on one shared H100.", "relaxations at each charge, in r²SCAN at the searches' cutoff, in our DFT code, 2 runs (103 atoms): 133 to 161 s each on one H100.", "relaxations at each charge, in r²SCAN at the searches' cutoff, in our DFT code, 12 runs (103 atoms): 287 to 3,653 s each on 4 vCPUs (AMD EPYC 9755, AMD EPYC 9845).", "relaxations of the film with the guest taken out, in r²SCAN at the searches' cutoff, in our DFT code, 9 runs (102 atoms): 385 to 1,610 s each on 4 vCPUs (AMD EPYC 9755).", "single points in r²SCAN, with the search for lower states, in our DFT code, 9 runs (102 atoms): 85 to 471 s each on 8 vCPUs (AMD EPYC 9755).", "single points in r²SCAN, then r²SCAN+rVV10, then PBEsol, with the search for lower states, in our DFT code, 12 runs (102 to 103 atoms): 82 to 574 s each on 8 vCPUs (AMD EPYC, AMD EPYC 9755).", "single points in HSE06, then DD-PBE0, with the search for lower states, in our DFT code, 2 runs (102 atoms): 13 to 18 s each on one H200.", "single points in HSE06, then DD-PBE0, with the search for lower states, in our DFT code, 10 runs (103 atoms): 15 to 46 s each on one H100.", "the free atom in r²SCAN, in our DFT code (1 atoms): 38 s on 8 vCPUs (AMD EPYC).", "the free atom in r²SCAN+rVV10, in our DFT code (1 atoms): 64 s on 8 vCPUs (AMD EPYC).", "the free atom in PBEsol, in our DFT code (1 atoms): 25 s on 8 vCPUs (AMD EPYC).", "the free atom in HSE06, in our DFT code (1 atoms): 30 s on 8 vCPUs (AMD EPYC).", "the free atom in DD-PBE0, in our DFT code (1 atoms): 42 s on 8 vCPUs (AMD EPYC 9755).", "the guest's own crystal, relaxed in r²SCAN, in our DFT code (2 atoms): 23 s on 8 vCPUs (AMD EPYC).", "the guest's own crystal, relaxed in r²SCAN+rVV10, in our DFT code (2 atoms): 21 s on 8 vCPUs (AMD EPYC).", "the guest's own crystal, relaxed in PBEsol, in our DFT code (2 atoms): 15 s on 8 vCPUs (AMD EPYC)."]}